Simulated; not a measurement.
{"title": "On bare bixbyite Y₂O₃(111), one Y atom takes 3 Cl and then 1 CH₃CN", "sort": "ligand addition", "process": "A model of a step in thermal atomic layer etching. Materials and reagents are varied systematically, so this pair needn't be a known or workable etch.", "surface": "bare bixbyite Y₂O₃(111). The reacting atom is one of the top Y atoms, chosen for its low coordination. It starts with 5 O as neighbours.", "notation": "Each energy is that of its equation's right side less the left, so it's negative where energy is released. What isn't in square brackets is a gas.", "series": [{"series": "On oxides, a metal atom takes 3 Cl and then 1 CH₃CN", "what_changes": "the surface", "here": "bare bixbyite Y₂O₃(111)"}, {"series": "On the (111) face of a bixbyite oxide, a metal atom takes 3 Cl and then 1 CH₃CN", "what_changes": "the compound", "here": "Y₂O₃"}, {"series": "On bare bixbyite Y₂O₃(111), one Y atom takes 3 Cl and then 1 of a neutral base", "what_changes": "the ligand", "here": "CH₃CN"}, {"series": "On bare bixbyite Y₂O₃(111), one Y atom takes 3 Cl and then one CH₃CN after another", "what_changes": "their number", "here": 1}], "method": {"slab": "The slab was cut from the bulk crystal, with 3 trilayers, of which the lowest is held. Its back is bare and relaxed. For this record DFT relaxed all but the 40 held atoms of the slab's 120 (Y₄₈O₇₂), in a periodic cell of 14.97 by 14.97 Å at 120° (1.94 nm²) that is 27.5 Å high.", "dft": "Plane-wave PAW DFT in our DFT code, with a cutoff of 570 eV (around which the plane waves fade out), the Γ point alone, Gaussian smearing of 0.02 eV and a dipole correction. Each gas is one molecule in a box, at the same cutoff. Structures were converged on r²SCAN+rVV10's own forces, to 0.03 eV/Å unless a doubt says otherwise, by our optimiser, in which a learned potential only chooses the next point. Each energy is then a single point with a search for lower electronic states, magnetic ones included. The values in HSE06-D3(BJ), rev-vdW-DF2, RPBE and ωB97M-V are such single points on r²SCAN+rVV10's structures, and not those methods' own minima or saddles. RPBE has no dispersion term, so can put a state that dispersion binds, as it does a large adsorbed molecule, far too high.", "search": "Each changed surface was searched with the potential PET-MAD-S 1.6, learned from r²SCAN without spin, with D3(BJ) added, in 480 to 912 relaxations from random starts, short hot dynamics, ligands placed anew, hops of anions and hops of protons. Only forms in which every ligand is whole and bonded to the reacting atom, and no other metal atom has moved by over 1.6 Å, were counted. Those counts include a deeper search, from new starts and with more moves of anions, for the surface with 3 Cl on its Y atom and 3 H on its O atoms, the surface with 3 Cl and 1 CH₃CN on its Y atom and 3 H on its O atoms and the surface without its Y atom and with 3 H in its place. Some of its starts had the Cl and OH where other ligands' searches had put them. The vacancy was also searched without the limit on moves, which gained 0.1 eV at most. More starts were then made from these states' forms and their relatives' (with other ligands, or more or fewer, on this slab or a like one), and most were first relaxed and ranked with a second learned potential. Such a start led DFT to the given form of [the surface with 3 Cl and 1 CH₃CN on its Y atom and 3 H on its O atoms]. This record's counts and times leave out that ranking, and the starts that weren't kept. Molecules' shapes and spins were searched with the learned potential OrbMol-v2. DFT relaxed the lowest one or few of each, and its own lowest is given. A lower form may exist.", "crystal": "The bulk crystal is Y₂O₃ in the space group Ia-3, relaxed in r²SCAN+rVV10, with a 3×3×3 mesh of k-points."}, "known_errors": ["This sort of step hasn't been checked against measurements on surfaces.", "A search with twice the effort and another seed led DFT to a form of one of the changed surfaces over 0.1 eV lower in 11 of 46 repeated cases (by up to 1.33 eV). Those repeats were made without any deeper search. On halides, slabs with 1.5 to 2.1 times the atoms changed 12 cases' energies by 0.076 eV on average (2.1% of their mean size), and by at most 0.22. VASP, on the same structures and where it found the same total moments, changed 26 cases' energies by 0.035 eV on average (1.3% of their mean size), and by at most 0.18. A finer k-mesh changed 24 cases' energies by 0.007 eV on average (0.2% of their mean size), and by at most 0.08.", "With two or more ligands on the atom, one search alone can miss a far lower form. ", "Molecules and crystals passed our check of the changes between like cases, against measured or tabulated enthalpies, which include the vibrations that these energies lack. r²SCAN+rVV10's mean errors, with their shares of the enthalpies' mean size, were 0.17 eV (5%) for 19 sublimations of halides, 0.10 eV (9%) for 13 gaseous dimers and adducts, 0.31 eV (33%) for 9 gas reactions that each exchange two to four F for Cl (half of it from InF₃ alone) and 0.33 eV (35%) for 4 reactions that form gaseous acetylacetonates. In the first two groups its values mostly lie above the enthalpies. On r²SCAN+rVV10's structures the four shares were 4, 8, 50 and 52% in HSE06-D3(BJ); 11, 10, 39 and 46% in rev-vdW-DF2; 43, 42, 41 and 53% in RPBE; 4, 5, 35 and 24% in ωB97M-V.", "Energies are electronic ones, extrapolated to no smearing, with no zero-point, thermal or entropy terms and no spin–orbit coupling. They hold for this slab and coverage, and the slab's size wasn't varied for this case.", "These are differences between minima. No barrier was calculated, nor any decomposition of the ligands, and each gas is the one written molecule, though some would condense or form larger ones."], "values": [{"quantity": "energy to take up the last ligand", "definition": "[the surface with 3 Cl on its Y atom and 3 H on its O atoms] + CH₃CN → [the surface with 3 Cl and 1 CH₃CN on its Y atom and 3 H on its O atoms]", "eV": {"r²SCAN+rVV10": -0.14, "HSE06-D3(BJ)": -0.1, "rev-vdW-DF2": -0.15, "ωB97M-V": -0.28}}, {"quantity": "energy for the atom to leave with its ligands", "definition": "[the surface with 3 Cl and 1 CH₃CN on its Y atom and 3 H on its O atoms] → [the surface without its Y atom and with 3 H in its place] + YCl₃(CH₃CN)", "eV": {"r²SCAN+rVV10": 6.61, "HSE06-D3(BJ)": 6.71, "rev-vdW-DF2": 5.91, "RPBE": 3.64, "ωB97M-V": 7.03}, "agreement": "The 4 methods with dispersion agree on the sign, and span 1.12 eV, or 17% of r²SCAN+rVV10's value. RPBE, without dispersion, has the same sign as r²SCAN+rVV10."}, {"quantity": "energy of the whole removal from this site", "definition": "[the starting surface] + 3 HCl + CH₃CN → [the surface without its Y atom and with 3 H in its place] + YCl₃(CH₃CN)", "eV": {"r²SCAN+rVV10": -1.57, "HSE06-D3(BJ)": -1.52, "rev-vdW-DF2": -1.39, "RPBE": -1.78, "ωB97M-V": -1.41}, "agreement": "The 4 methods with dispersion agree on the sign, and span 0.18 eV, or 11% of r²SCAN+rVV10's value. RPBE, without dispersion, has the same sign as r²SCAN+rVV10."}, {"quantity": "energy of the whole removal from the bulk crystal", "definition": "[one Y atom's share of the bulk crystal] + 3 HCl + CH₃CN → YCl₃(CH₃CN) + 1.5 H₂O", "eV": {"r²SCAN+rVV10": -0.16, "HSE06-D3(BJ)": -0.12, "rev-vdW-DF2": -0.15, "RPBE": -0.9, "ωB97M-V": -0.04}, "agreement": "The 4 methods with dispersion agree on the sign, and span 0.12 eV, or 75% of r²SCAN+rVV10's value. RPBE, without dispersion, has the same sign as r²SCAN+rVV10."}], "notes": ["In the search for the surface with 3 Cl on its Y atom and 3 H on its O atoms, the learned potential met a form 0.67 eV below its own lowest, in which a ligand was no longer bonded to the reacting atom, and which DFT didn't calculate. That form was passed over, so the state may be metastable.", "With 3 Cl, 3 of the surface's own O have changed site. That state's energy includes this, on which the methods can differ much.", "In the search for the surface with 3 Cl and 1 CH₃CN on its Y atom and 3 H on its O atoms, the learned potential met a form 1.04 eV below the given one, in which a ligand was no longer bonded to the reacting atom, and which DFT didn't calculate. That form was passed over, so the state may be metastable.", "With 3 Cl and 1 CH₃CN, 1 Cl lies under the surface, and no way there was calculated. So that state's energy isn't that of binding on top.", "With 3 Cl and 1 CH₃CN, 2 of the surface's own O have changed site. That state's energy includes this, on which the methods can differ much."], "states": {"about": "All of these are r²SCAN+rVV10's, unless a key names another method. An atom's number is its place in the cell, and a bonded neighbour is any atom within about 1.3 times the sum of the covalent radii. A slab's gap and edges are those of the whole thin slab at its k-points, surface states and underside included, so they aren't the material's own. Where a molecule has no bound empty level, its LUMO is a state of its box. The dipole is the whole cell's, and is positive where its positive end is on top. Numbers differ from state to state. Positions are those of the reacting atom, its ligands and their bonded neighbours, or of the atoms around a vacancy, with the vacuum along +z.", "each": [{"state": "the starting surface", "formula": "Y₄₈O₇₂", "bonded_neighbours_Å": {"Y106": "O115 2.18, O80 2.20, O111 2.24, O109 2.24, O88 2.40"}, "bonds_that_tie_it_to_the_surface_Å": {"Y106": [2.18, 2.2, 2.24, 2.24, 2.4]}, "bader_charges_e": {"Y106": 2.19}, "gap_eV": {"r²SCAN+rVV10": 3.51, "HSE06-D3(BJ)": 4.38}, "band_edges_from_the_vacuum_eV": {"r²SCAN+rVV10": {"highest_filled": -5.7, "lowest_empty": -2.19}, "HSE06-D3(BJ)": {"highest_filled": -6.37, "lowest_empty": -1.99}}, "dipole_e_Å": 0.0, "positions_Å": "O80 9.28 3.36 11.06; O88 9.46 0.75 12.39; Y106 9.36 3.00 13.22; O109 7.29 2.23 13.59; O111 9.39 5.20 13.59; O115 11.37 2.33 13.72"}, {"state": "the surface with 3 Cl on its Y atom and 3 H on its O atoms", "formula": "Y₄₈H₃O₇₂Cl₃", "other_starts_relaxed_by_dft_lie_higher_by_eV": [0.62, 0.99, 1.55, 1.57, 1.78, 1.83], "bonded_neighbours_Å": {"Y106": "O109 2.10, O111 2.15, O88 2.21, Cl125 2.77, Cl121 2.79, Cl126 2.86", "H122": "O80 0.96", "H123": "O115 0.96", "H124": "O120 0.96"}, "bonds_that_tie_it_to_the_surface_Å": {"Y106": [2.1, 2.15, 2.21]}, "ligands'_bonds_to_metal_atoms_Å": ["Cl: Cl121–Y98 2.84, Cl121–Y103 2.80, Cl121–Y106 2.79", "Cl: Cl125–Y99 2.79, Cl125–Y106 2.77, Cl125–Y107 2.94", "Cl: Cl126–Y101 2.78, Cl126–Y104 2.82, Cl126–Y106 2.86"], "rise_from_its_starting_place_Å": -0.03, "bader_charges_e": {"Y106": 2.16, "Cl121": -0.8, "Cl125": -0.8, "Cl126": -0.8, "sum over the ligands": -2.4}, "gap_eV": {"r²SCAN+rVV10": 3.58, "HSE06-D3(BJ)": 4.45}, "dipole_e_Å": 0.04}, {"state": "the surface with 3 Cl and 1 CH₃CN on its Y atom and 3 H on its O atoms", "formula": "Y₄₈C₂H₆NO₇₂Cl₃", "other_starts_relaxed_by_dft_lie_higher_by_eV": [0.1, 0.11, 0.27, 0.8, 0.95, 1.71, 1.84, 1.97], "bonded_neighbours_Å": {"Y106": "O115 2.14, O109 2.22, O88 2.30, N127 2.54, Cl126 2.73, Cl124 2.92, Cl125 3.01", "H121": "O111 0.96", "H122": "O80 0.96", "H123": "O119 0.96"}, "bonds_that_tie_it_to_the_surface_Å": {"Y106": [2.14, 2.22, 2.3]}, "ligands'_bonds_to_metal_atoms_Å": ["Cl: Cl124–Y101 2.94, Cl124–Y104 2.79, Cl124–Y106 2.92", "Cl: Cl125–Y99 2.85, Cl125–Y103 2.93, Cl125–Y106 3.01", "Cl: Cl126–Y53 2.74, Cl126–Y60 2.74, Cl126–Y68 3.10, Cl126–Y106 2.73", "CH₃CN: N127–Y106 2.54"], "rise_from_its_starting_place_Å": 0.85, "bader_charges_e": {"Y106": 2.2, "Cl124": -0.8, "Cl125": -0.81, "Cl126": -0.81, "N127": -1.38, "sum over the ligands": -2.43}, "gap_eV": {"r²SCAN+rVV10": 3.57, "HSE06-D3(BJ)": 4.43}, "band_edges_from_the_vacuum_eV": {"r²SCAN+rVV10": {"highest_filled": -5.6, "lowest_empty": -2.02}, "HSE06-D3(BJ)": {"highest_filled": -6.28, "lowest_empty": -1.86}}, "dipole_e_Å": 0.08, "positions_Å": "Y53 11.15 4.28 9.76; Y60 7.35 4.38 9.90; Y68 9.11 1.09 10.26; O80 16.78 5.21 14.36; O88 9.50 0.84 12.39; Y99 7.40 -0.12 13.07; Y101 11.40 6.69 13.12; Y103 11.56 0.06 13.26; Y104 7.51 6.64 13.20; Y106 9.34 2.40 14.08; O109 7.19 2.04 13.67; O111 11.22 8.78 14.34; O115 11.46 2.18 13.96; O119 14.91 2.03 14.26; H121 11.31 8.80 15.30; H122 16.69 5.33 15.31; H123 14.68 1.96 15.19; Cl124 9.40 5.25 14.72; Cl125 9.35 -0.41 15.12; Cl126 9.30 3.81 11.73; N127 8.47 2.49 16.46; C128 7.45 1.98 16.60; C129 6.18 1.31 16.73; H130 5.57 1.80 17.48; H131 6.35 0.27 17.02; H132 5.67 1.32 15.76"}, {"state": "CH₃CN", "formula": "C₂H₃N", "bader_charges_e": {"N1": -1.26}}, {"state": "the surface without its Y atom and with 3 H in its place", "formula": "Y₄₇H₃O₇₂", "other_starts_relaxed_by_dft_lie_higher_by_eV": [0.07], "bonded_neighbours_Å": {"H120": "O108 0.97", "H121": "O110 0.96", "H122": "O114 0.96", "O80": "Y60 2.18, Y53 2.19, Y68 2.25", "O108": "H120 0.97, Y106 2.28, Y99 2.29", "O88": "Y99 2.20, Y68 2.22, Y103 2.22", "O114": "H122 0.96, Y103 2.25, Y98 2.29", "O110": "H121 0.96, Y104 2.28, Y101 2.30"}, "gap_eV": {"r²SCAN+rVV10": 3.47, "HSE06-D3(BJ)": 4.33}, "positions_Å": "O80 9.27 3.40 10.96; O88 9.50 0.53 12.39; O108 7.21 2.18 13.59; O110 9.44 5.61 14.13; O114 11.70 2.14 14.16; H120 8.04 2.54 13.25; H121 9.41 4.77 14.59; H122 11.26 2.61 14.87"}, {"state": "YCl₃(CH₃CN)", "formula": "YC₂H₃NCl₃", "bonded_neighbours_Å": {"Y1": "N5 2.40, Cl2 2.46, Cl4 2.46, Cl3 2.46"}, "bader_charges_e": {"Y1": 2.15, "Cl2": -0.74, "Cl3": -0.74, "Cl4": -0.74, "N5": -1.4}, "homo_lumo_gap_eV": {"r²SCAN+rVV10": 4.65, "HSE06-D3(BJ)": 5.65}, "positions_Å": "Y1 7.62 10.56 7.38; Cl2 9.48 11.58 6.14; Cl3 6.11 9.10 6.11; Cl4 6.61 11.91 9.18; N5 8.79 8.90 8.66; C6 9.33 8.08 9.26; C7 10.01 7.06 10.00; H8 10.20 7.40 11.02; H9 10.96 6.82 9.52; H10 9.39 6.16 10.03"}, {"state": "HCl", "formula": "HCl", "bonded_neighbours_Å": {"H1": "Cl2 1.28"}, "bader_charges_e": {"H1": 0.29, "Cl2": -0.29}}, {"state": "H₂O", "formula": "H₂O", "bonded_neighbours_Å": {"H1": "O2 0.96"}, "bader_charges_e": {"H1": 0.57, "O2": -1.14}}]}, "run_times": ["r²SCAN+rVV10 relaxation in our DFT code, with the learned potential PET-MAD choosing the steps, 24 runs (120 to 132 atoms): 65 to 878 s each on 16 vCPUs (AMD EPYC, AMD EPYC 9755, Intel Xeon).", "r²SCAN+rVV10 single point in our DFT code, with a search for lower electronic states, 24 runs (120 to 132 atoms): 119 to 651 s each on 16 vCPUs (AMD EPYC, AMD EPYC 9755, Intel Xeon, Intel Xeon 6975P-C).", "search for low forms with the learned potential PET-MAD and D3(BJ), 23 runs (122 to 150 atoms): 953 to 5,268 s each on 16 vCPUs (AMD EPYC, Intel Xeon).", "search for low forms with the learned potential PET-MAD and D3(BJ) (120 atoms): 2,345 s on 32 vCPUs (AMD EPYC).", "rev-vdW-DF2 single point in our DFT code, with a search for lower electronic states, 5 runs (120 to 132 atoms): 70 to 177 s each on 16 vCPUs (AMD EPYC, AMD EPYC 9755).", "RPBE single point in our DFT code, with a search for lower electronic states, 5 runs (120 to 132 atoms): 60 to 145 s each on 16 vCPUs (AMD EPYC, AMD EPYC 9755, Intel Xeon).", "HSE06-D3(BJ) single point in our DFT code, with a search for lower electronic states, 3 runs (120 to 122 atoms): 18 to 21 s each on one H200.", "ωB97M-V single point in our DFT code, with a search for lower electronic states, 2 runs (120 to 122 atoms): 44 to 51 s each on one H200.", "HSE06-D3(BJ) single point in our DFT code, with a search for lower electronic states, 2 runs (126 to 132 atoms): 24 to 25 s each on one H100.", "ωB97M-V single point in our DFT code, with a search for lower electronic states, 3 runs (122 to 132 atoms): 58 to 65 s each on one H100.", "search for a molecule's low forms with the learned potential OrbMol-v2, 4 runs (2 to 10 atoms): 8 to 13 s each on 8 vCPUs (AMD EPYC).", "r²SCAN+rVV10 relaxation of a molecule in our DFT code, with the learned potential OrbMol-v2 choosing the steps, 4 runs (2 to 10 atoms): 13 to 78 s each on 16 vCPUs (AMD EPYC, Intel Xeon).", "r²SCAN+rVV10 single point of a molecule in our DFT code, with a search for lower electronic states, 4 runs (2 to 10 atoms): 32 to 168 s each on 8 vCPUs (AMD EPYC, Intel Xeon).", "rev-vdW-DF2 single point of a molecule in our DFT code, with a search for lower electronic states, 4 runs (2 to 10 atoms): 18 to 77 s each on 8 vCPUs (AMD EPYC, AMD EPYC 9755).", "RPBE single point of a molecule in our DFT code, with a search for lower electronic states, 4 runs (2 to 10 atoms): 9 to 35 s each on 8 vCPUs (AMD EPYC, Intel Xeon).", "HSE06-D3(BJ) single point of a molecule in our DFT code, with a search for lower electronic states, 3 runs (2 to 6 atoms): 17 to 26 s each on 8 vCPUs (AMD EPYC).", "a run of our DFT code that needed more memory (6 atoms): 226 s on 8 vCPUs (Intel Xeon).", "ωB97M-V single point of a molecule in our DFT code, with a search for lower electronic states (6 atoms): 77 s on 16 vCPUs (AMD EPYC).", "HSE06-D3(BJ) single point of a molecule in our DFT code, with a search for lower electronic states (10 atoms): 14 s on one H100.", "ωB97M-V single point of a molecule in our DFT code, with a search for lower electronic states (10 atoms): 23 s on one H100.", "ωB97M-V single point of a molecule in our DFT code, with a search for lower electronic states, 2 runs (2 to 3 atoms): 60 to 66 s each on 8 vCPUs (AMD EPYC).", "r²SCAN+rVV10 single point of the bulk crystal in our DFT code, with a search for lower electronic states (40 atoms): 28 s on 16 vCPUs (AMD EPYC).", "rev-vdW-DF2 single point of the bulk crystal in our DFT code, with a search for lower electronic states (40 atoms): 12 s on 16 vCPUs (AMD EPYC).", "RPBE single point of the bulk crystal in our DFT code, with a search for lower electronic states (40 atoms): 16 s on 16 vCPUs (AMD EPYC).", "HSE06-D3(BJ) single point of the bulk crystal in our DFT code, with a search for lower electronic states (40 atoms): 26 s on one H200.", "ωB97M-V single point of the bulk crystal in our DFT code, with a search for lower electronic states (40 atoms): 66 s on one H200."]}